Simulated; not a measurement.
{"series": "on hydroxylated α-Al₂O₃(0001), with 15.3 bridging OH per nm²: first ZrL₄ binds at O–H and loses L as HL; and in this step the grafted group loses L as HL to another O–H", "what_changes": "the ligand L", "about": "These values are gathered from the members' own records, and the series may have further members that aren't given here. A pair of members is compared in the methods that have both. The methods disagree on it if two put it in opposite orders, each by more than any stated margin, and it's otherwise too close to tell if one is within that margin. Signs are counted likewise. A percentage is null where the mean size is within the margin. Agreement between methods doesn't show that they're right.", "quantities": [{"quantity": "the largest rise on the whole way from the reactants to the products, any desorption included, in eV", "methods_and_checks": ["Plane-wave PAW DFT on slabs in the DFT code, with no zero-point terms. A learned potential proposed the structures, r²SCAN+rVV10 converged them, and any other method is a single point on those. This sort of step missed our check against measurements. Against 4 measured apparent activation energies, of silanes with silica's OH and of water with Al–CH₃, with zero-point terms added, r²SCAN+rVV10 was off by 0.27 eV on average (31% of their mean size), and too low in 2. On the same structures the error was 0.26 eV (30%) in HSE06-D3(BJ), 0.28 eV (33%) in rev-vdW-DF2, 0.48 eV (56%) in RPBE. Of 5 differences over 0.3 eV between those cases, r²SCAN+rVV10 had the right sign in 3, and was off by 0.45 eV (55%) on average. One reference was measured in supercritical CO₂, and one is our slope through two measured rates. No barrier of a metal precursor, or on a nitride, was checked. As a rough test of energies, one molecule's ligand exchanges in r²SCAN+rVV10 released this share of a whole cycle's measured heat, which includes the film's condensation: 72% for Al₂O₃. RPBE has no dispersion term, so can put a state that dispersion binds, as it does a large adsorbed molecule, far too high. The methods' agreement is therefore also counted without it."], "members": [{"member": "Cl", "note": "Its own record lists a doubt. Its largest rise ends at a product far above its lowest.", "r²SCAN+rVV10": 2.04, "HSE06-D3(BJ)": 2.02, "rev-vdW-DF2": 1.87, "RPBE": 1.48, "ωB97M-V": 2.04}, {"member": "NMe₂", "note": "Its own record lists a doubt. Its largest rise ends at a product far above its lowest.", "r²SCAN+rVV10": 0.86, "HSE06-D3(BJ)": 0.77, "rev-vdW-DF2": 0.8, "RPBE": 0.19, "ωB97M-V": 0.87}], "agreement": {"margin": 0.03, "all methods but RPBE": {"on_each_member's_sign": {"agree": 2, "disagree": 0}, "on_each_pair's_order": {"agree": 1, "disagree": 0}}, "all methods": {"on_each_member's_sign": {"agree": 2, "disagree": 0}, "on_each_pair's_order": {"agree": 1, "disagree": 0}}, "HSE06-D3(BJ) against r²SCAN+rVV10": {"on_each_member's_sign": {"agree": 2, "disagree": 0}, "on_each_pair's_order": {"agree": 1, "disagree": 0}, "mean_difference": -0.055, "mean_absolute_difference_as_percent_of_the_mean_size": 3.8, "mean_absolute_difference_in_changes_between_members_as_percent_of_their_mean_size": 5.9}, "rev-vdW-DF2 against r²SCAN+rVV10": {"on_each_member's_sign": {"agree": 2, "disagree": 0}, "on_each_pair's_order": {"agree": 1, "disagree": 0}, "mean_difference": -0.115, "mean_absolute_difference_as_percent_of_the_mean_size": 7.9, "mean_absolute_difference_in_changes_between_members_as_percent_of_their_mean_size": 9.3}, "ωB97M-V against r²SCAN+rVV10": {"on_each_member's_sign": {"agree": 2, "disagree": 0}, "on_each_pair's_order": {"agree": 1, "disagree": 0}, "mean_difference": 0.005, "mean_absolute_difference_as_percent_of_the_mean_size": 0.3, "mean_absolute_difference_in_changes_between_members_as_percent_of_their_mean_size": 0.8}, "RPBE against r²SCAN+rVV10": {"on_each_member's_sign": {"agree": 2, "disagree": 0}, "on_each_pair's_order": {"agree": 1, "disagree": 0}, "mean_difference": -0.615, "mean_absolute_difference_as_percent_of_the_mean_size": 42.4, "mean_absolute_difference_in_changes_between_members_as_percent_of_their_mean_size": 9.3}}}, {"quantity": "the reaction energy, in eV", "methods_and_checks": ["Plane-wave PAW DFT on slabs in the DFT code, with no zero-point terms. A learned potential proposed the structures, r²SCAN+rVV10 converged them, and any other method is a single point on those. This sort of step missed our check against measurements. Against 4 measured apparent activation energies, of silanes with silica's OH and of water with Al–CH₃, with zero-point terms added, r²SCAN+rVV10 was off by 0.27 eV on average (31% of their mean size), and too low in 2. On the same structures the error was 0.26 eV (30%) in HSE06-D3(BJ), 0.28 eV (33%) in rev-vdW-DF2, 0.48 eV (56%) in RPBE. Of 5 differences over 0.3 eV between those cases, r²SCAN+rVV10 had the right sign in 3, and was off by 0.45 eV (55%) on average. One reference was measured in supercritical CO₂, and one is our slope through two measured rates. No barrier of a metal precursor, or on a nitride, was checked. As a rough test of energies, one molecule's ligand exchanges in r²SCAN+rVV10 released this share of a whole cycle's measured heat, which includes the film's condensation: 72% for Al₂O₃. RPBE has no dispersion term, so can put a state that dispersion binds, as it does a large adsorbed molecule, far too high. The methods' agreement is therefore also counted without it."], "members": [{"member": "Cl", "note": "Its own record lists a doubt. Its largest rise ends at a product far above its lowest.", "r²SCAN+rVV10": 1.43, "HSE06-D3(BJ)": 1.42, "rev-vdW-DF2": 1.32, "RPBE": 0.86, "ωB97M-V": 1.43}, {"member": "NMe₂", "note": "Its own record lists a doubt. Its largest rise ends at a product far above its lowest.", "r²SCAN+rVV10": 0.25, "HSE06-D3(BJ)": 0.16, "rev-vdW-DF2": 0.16, "RPBE": -0.83, "ωB97M-V": 0.25}], "agreement": {"margin": 0.03, "all methods but RPBE": {"on_each_member's_sign": {"agree": 2, "disagree": 0}, "on_each_pair's_order": {"agree": 1, "disagree": 0}}, "all methods": {"on_each_member's_sign": {"agree": 1, "disagree": 1}, "on_each_pair's_order": {"agree": 1, "disagree": 0}}, "HSE06-D3(BJ) against r²SCAN+rVV10": {"on_each_member's_sign": {"agree": 2, "disagree": 0}, "on_each_pair's_order": {"agree": 1, "disagree": 0}, "mean_difference": -0.05, "mean_absolute_difference_as_percent_of_the_mean_size": 6.0, "mean_absolute_difference_in_changes_between_members_as_percent_of_their_mean_size": 6.8}, "rev-vdW-DF2 against r²SCAN+rVV10": {"on_each_member's_sign": {"agree": 2, "disagree": 0}, "on_each_pair's_order": {"agree": 1, "disagree": 0}, "mean_difference": -0.1, "mean_absolute_difference_as_percent_of_the_mean_size": 11.9, "mean_absolute_difference_in_changes_between_members_as_percent_of_their_mean_size": 1.7}, "ωB97M-V against r²SCAN+rVV10": {"on_each_member's_sign": {"agree": 2, "disagree": 0}, "on_each_pair's_order": {"agree": 1, "disagree": 0}, "mean_difference": 0.0, "mean_absolute_difference_as_percent_of_the_mean_size": 0.0, "mean_absolute_difference_in_changes_between_members_as_percent_of_their_mean_size": 0.0}, "RPBE against r²SCAN+rVV10": {"on_each_member's_sign": {"agree": 1, "disagree": 1}, "on_each_pair's_order": {"agree": 1, "disagree": 0}, "mean_difference": -0.825, "mean_absolute_difference_as_percent_of_the_mean_size": 98.2, "mean_absolute_difference_in_changes_between_members_as_percent_of_their_mean_size": 43.2}}}]}